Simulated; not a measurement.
{"material": "Ca5Pt2", "space_group": "C2/c (15)", "method": "Plane-wave PAW DFT in our DFT code, on a perfect, fully ordered crystal, which may really be disordered, or stable only at another pressure or temperature. The main method, r²SCAN, relaxed it at 0 K within its space group, and searched its primitive cell for a lower electronic or magnetic state. Its Fermi surface is in r²SCAN, PBEsol, LAK (the meta-GGA of Lebeda, Aschebrock and Kümmel), HSE06 and r²SCAN with spin–orbit coupling, all from that structure and any moments, with no further search. Spin–orbit coupling is left out unless it's named. The interpolated bands were cut into sheets at a row of energies, for a thermal mean at 295 K, and Chambers's formula was summed over the electrons' semiclassical orbits on them, without magnetic breakdown. Except in any section on phonons, the scattering isn't calculated. Every state is assumed to have either the same mean free path λ or the same relaxation time, whose size then cancels from the weak-field Hall coefficient. In r²SCAN, PBEsol, LAK, HSE06 and r²SCAN with spin–orbit coupling the sheets are the program's coarser ones, since the run with the usual ones failed. The Hall tensors for assumed scattering in r²SCAN, PBEsol, LAK, HSE06 and r²SCAN with spin–orbit coupling, at 295 K, and any bands' parts of them, come instead from further runs, in which our own code summed the weak-field limit of Chambers's formula over the sheets' triangles, with no orbits. Those sheets were cut at the usual accuracy, though in PBEsol, LAK, HSE06 and r²SCAN with spin–orbit coupling without the program's optional refinement.", "definitions": "The Hall tensor R is that of E = (R B) × J, and is negative for electrons. Its mean is a third of its trace. The Hall density is 1/|eR|, from that mean, and counts the carriers only for a single round pocket. ρλ is the resistivity times an equal path, and its mean is that of the mean conductivity. The Hall mobility is the size of the mean R over the mean resistivity, so in an anisotropic metal it mixes directions. It's left out where the anisotropy is extreme, or puts it above the mobility for every choice of axes. The ballistic conductance is per area of the named plane. x lies along a, y in the plane of a and b, and z at right angles to both.", "tests": "Our tests, as shares of a Hall tensor's largest component (or of 0.5e-10 m³/C, if that is more), for assumed scattering: in the main method, finer meshes and sheets moved about 4,000 metals' tensors at 0 K by a median 0.3%, about one in 100 by over 10%, and the worst by 56%. Our own sum over the triangles stands in for the orbits where the usual sheets failed, where ρλ differs over tenfold between directions, or where the tensors at 0 and 295 K lie very far apart. In PBEsol, VASP with BoltzTraP2 repeated 131 cells of up to 8 atoms within a median 2.5% for equal paths and 5% for equal times, though a tenth were over about 20% off, and the worst 73%. The finer settings moved the mean transverse magnetoresistance at 100 T nm by a median 0.3% of itself and up to 20%, where it's over 0.001%. HSE06's k-mesh is twice as coarse as the others', and neither it nor the phonons' meshes were tested.", "lab_check": "Our Hall coefficients missed their lab check, which was fixed beforehand for equal paths. In 15 nonmagnetic compounds at room temperature, two of them silicides and none an aluminide, the main method's differed from the measured ones by a median 59%, with one sign wrong, and 5 of 14 elements' signs were wrong too. For equal times the compounds' differed by 57%, with no sign wrong. With the phonons' own scattering they differed by 39%, with no sign wrong, in the 14 that gave a value. Most of the measurements are of films or were read off figures, and three doubtful ones were left out. Other studies of three of our worst misses, which we looked for only afterwards, differ from those used by up to tenfold and lie nearer to ours, so these figures may overstate our errors up to twofold.", "series": ["The Ca–Pt system: Hall coefficients", "Crystals in C2/c with 2+4+4 Ca and 4 X in the primitive cell: Hall coefficients"], "doubts": ["Some of these results are doubtful; see the notes after them."], "with_the_phonons'_scattering": "Its phonons weren't calculated, so its stability is unchecked too.", "Hall_coefficient_at_295_K_for_assumed_scattering_1e-10_m3_C": {"r²SCAN": {"equal_mean_free_paths": {"xx": -6.35, "xz": -0.446, "yy": -4.3, "zx": -1.52, "zz": -1.43, "mean": -4.03}, "equal_relaxation_times": {"xx": -5.4, "xz": -0.919, "yy": -1.52, "zx": -2.32, "zz": -1.49, "mean": -2.81}}, "PBEsol": {"equal_mean_free_paths": {"xx": -6.54, "xz": 0.343, "yy": -6.11, "zx": -0.245, "zz": -1.52, "mean": -4.72}, "equal_relaxation_times": {"xx": -6.02, "xz": -0.444, "yy": -2.48, "zx": -1.7, "zz": -0.659, "mean": -3.05}}, "LAK": {"equal_mean_free_paths": {"xx": -6.57, "xz": -0.171, "yy": -3.63, "zx": -1.46, "zz": -0.111, "mean": -3.44}, "equal_relaxation_times": {"xx": -5.41, "xz": -0.642, "yy": -2.9, "zx": -2.0, "zz": -1.35, "mean": -3.22}}, "HSE06": {"equal_mean_free_paths": {"xx": -6.87, "xz": -0.658, "yy": -3.25, "zx": -1.44, "zz": -4.0, "mean": -4.7}, "equal_relaxation_times": {"xx": -4.97, "xz": -0.905, "yy": -1.06, "zx": -1.98, "zz": -2.04, "mean": -2.69}}, "r²SCAN with spin–orbit coupling": {"equal_mean_free_paths": {"xx": -5.1, "xz": -1.04, "yy": -1.93, "zx": -2.12, "zz": -2.35, "mean": -3.12}, "equal_relaxation_times": {"xx": -4.47, "xz": -1.05, "yy": 1.6, "zx": -2.51, "zz": -1.32, "mean": -1.4}}}, "its_mean_for_equal_paths": {"sign": "All 5 methods with a value have it negative, though they share that assumption.", "range_across_methods_1e-10_m3_C": 1.6, "as_percent_of_their_mean_size": 40.0}, "from_that_mean": {"r²SCAN": {"sign": "as of electrons", "Hall_density_1e22_per_cm3": 1.55, "Hall_density_per_atom": 0.45, "Hall_mobility_for_each_nm_of_path_cm2_V_s": 1.44}, "PBEsol": {"sign": "as of electrons", "Hall_density_1e22_per_cm3": 1.32, "Hall_density_per_atom": 0.384, "Hall_mobility_for_each_nm_of_path_cm2_V_s": 1.65}, "LAK": {"sign": "as of electrons", "Hall_density_1e22_per_cm3": 1.82, "Hall_density_per_atom": 0.527, "Hall_mobility_for_each_nm_of_path_cm2_V_s": 1.23}, "HSE06": {"sign": "as of electrons", "Hall_density_1e22_per_cm3": 1.33, "Hall_density_per_atom": 0.385, "Hall_mobility_for_each_nm_of_path_cm2_V_s": 1.79}, "r²SCAN with spin–orbit coupling": {"sign": "as of electrons", "Hall_density_1e22_per_cm3": 2.0, "Hall_density_per_atom": 0.58, "Hall_mobility_for_each_nm_of_path_cm2_V_s": 1.05}}, "by_band_in_r²SCAN_for_equal_paths": {"about": "The bands near the Fermi level, upwards in energy, but for those with next to no part. Two that a screw axis sticks together on a face of the zone count as one.", "bands": [{"percent_of_the_conductivity": 0.1, "part_of_the_mean_Hall_coefficient_1e-10_m3_C": 0.137}, {"percent_of_the_conductivity": 51.6, "part_of_the_mean_Hall_coefficient_1e-10_m3_C": 5.79}, {"percent_of_the_conductivity": 41.3, "part_of_the_mean_Hall_coefficient_1e-10_m3_C": -6.71}, {"percent_of_the_conductivity": 6.9, "part_of_the_mean_Hall_coefficient_1e-10_m3_C": -3.21}, {"percent_of_the_conductivity": 0.0, "part_of_the_mean_Hall_coefficient_1e-10_m3_C": -0.024}]}, "magnetoresistance": {"about": "The rise of the resistivity in a field, in % and to no finer than 0.001, for equal paths. It depends only on the field times the path. A mean is over fields and currents along x, y and z. These values have no lab check.", "transverse_mean": {"r²SCAN": {"100 T nm": 3.7, "1000 T nm": 81.0}, "PBEsol": {"100 T nm": 3.5, "1000 T nm": 79.0}, "LAK": {"100 T nm": 3.9, "1000 T nm": 83.0}, "HSE06": {"100 T nm": 4.0, "1000 T nm": 85.0}, "r²SCAN with spin–orbit coupling": {"100 T nm": 3.2, "1000 T nm": 82.0}}, "longitudinal_mean": {"r²SCAN": {"100 T nm": 2.2, "1000 T nm": 45.0}, "PBEsol": {"100 T nm": 2.0, "1000 T nm": 43.0}, "LAK": {"100 T nm": 2.3, "1000 T nm": 46.0}, "HSE06": {"100 T nm": 2.5, "1000 T nm": 49.0}, "r²SCAN with spin–orbit coupling": {"100 T nm": 1.9, "1000 T nm": 47.0}}, "in_r²SCAN_at_100_T_nm": {"field along x": {"current along x": 3.0, "current along y": 4.7, "current along z": 2.8}, "field along y": {"current along x": 4.3, "current along y": 1.9, "current along z": 2.6}, "field along z": {"current along x": 4.0, "current along y": 3.7, "current along z": 1.6}}}, "Fermi_surface": {"r²SCAN": {"rho_lambda_1e-16_ohm_m2": {"xx": 38.4, "xz": -4.15, "yy": 25.2, "zx": -4.15, "zz": 24.8, "mean": 27.9}, "mean_speed_1e5_m_s": 4.01, "ballistic_conductance_1e15_S_m2": {"(001)": 0.294, "(100)": 0.229, "(010)": 0.286, "(110)": 0.279, "(101)": 0.3, "(011)": 0.289, "(111)": 0.29}}, "PBEsol": {"rho_lambda_1e-16_ohm_m2": {"xx": 38.8, "xz": -3.98, "yy": 25.6, "zx": -3.98, "zz": 25.5, "mean": 28.5}, "mean_speed_1e5_m_s": 3.78, "ballistic_conductance_1e15_S_m2": {"(001)": 0.285, "(100)": 0.224, "(010)": 0.281, "(110)": 0.274, "(101)": 0.29, "(011)": 0.282, "(111)": 0.283}}, "LAK": {"rho_lambda_1e-16_ohm_m2": {"xx": 38.0, "xz": -4.33, "yy": 26.0, "zx": -4.33, "zz": 24.2, "mean": 27.9}, "mean_speed_1e5_m_s": 4.07, "ballistic_conductance_1e15_S_m2": {"(001)": 0.299, "(100)": 0.231, "(010)": 0.279, "(110)": 0.273, "(101)": 0.305, "(011)": 0.288, "(111)": 0.291}}, "HSE06": {"rho_lambda_1e-16_ohm_m2": {"xx": 35.3, "xz": -3.71, "yy": 23.6, "zx": -3.71, "zz": 23.6, "mean": 26.2}, "mean_speed_1e5_m_s": 4.91, "ballistic_conductance_1e15_S_m2": {"(001)": 0.313, "(100)": 0.247, "(010)": 0.307, "(110)": 0.298, "(101)": 0.317, "(011)": 0.305, "(111)": 0.307}}, "r²SCAN with spin–orbit coupling": {"rho_lambda_1e-16_ohm_m2": {"xx": 43.0, "xz": -3.98, "yy": 26.0, "zx": -3.98, "zz": 26.1, "mean": 29.7}, "mean_speed_1e5_m_s": 3.57, "ballistic_conductance_1e15_S_m2": {"(001)": 0.278, "(100)": 0.208, "(010)": 0.275, "(110)": 0.266, "(101)": 0.28, "(011)": 0.274, "(111)": 0.273}}}, "at_0_K": {"Hall_coefficient_1e-10_m3_C": {"r²SCAN": {"equal_mean_free_paths": {"xx": -5.79, "xz": -2.44, "yy": -5.03, "zx": -4.54, "zz": -1.2, "mean": -4.0}, "equal_relaxation_times": {"xx": -4.88, "xz": -0.516, "yy": -2.03, "zx": -1.75, "zz": -0.752, "mean": -2.55}}}, "largest_change_of_a_component_with_finer_meshes_and_sheets_in_r²SCAN": {"equal_mean_free_paths": {"1e-10_m3_C": 0.015, "percent_of_the_largest_component": 0.3}, "equal_relaxation_times": {"1e-10_m3_C": 0.011, "percent_of_the_largest_component": 0.2}}}, "copper_calculated_likewise": {"Hall_coefficient_at_295_K_1e-10_m3_C": {"with_the_phonons'_scattering": {"r²SCAN": -0.399, "PBEsol": -0.389, "RPBE": -0.477}, "equal_mean_free_paths": {"r²SCAN": -0.357, "PBEsol": -0.358, "LAK": -0.35, "HSE06": -0.375}, "equal_relaxation_times": {"r²SCAN": -0.452, "PBEsol": -0.453, "LAK": -0.444, "HSE06": -0.472}}, "transverse_magnetoresistance_at_100_T_nm_percent": {"r²SCAN": 0.027, "PBEsol": 0.027, "LAK": 0.027, "HSE06": 0.028}}, "structure_in_r²SCAN": {"conventional_cell": {"lengths_A": [16.1291, 6.6662, 7.6226], "angles_deg": [90.0, 97.5, 90.0]}, "primitive_vectors_A": [[8.0645, -3.3331, 0.0], [8.0645, 3.3331, 0.0], [-0.9947, 0.0, 7.5575]], "fractional_sites": [["Ca", 0.9284, 0.0716, 0.25], ["Ca", 0.0716, 0.9284, 0.75], ["Ca", 0.696, 0.4822, 0.9172], ["Ca", 0.5178, 0.304, 0.5828], ["Ca", 0.304, 0.5178, 0.0828], ["Ca", 0.4822, 0.696, 0.4172], ["Ca", 0.1393, 0.2948, 0.3227], ["Ca", 0.7052, 0.8607, 0.1773], ["Ca", 0.8607, 0.7052, 0.6773], ["Ca", 0.2948, 0.1393, 0.8227], ["Pt", 0.8969, 0.325, 0.5836], ["Pt", 0.675, 0.1031, 0.9164], ["Pt", 0.1031, 0.675, 0.4164], ["Pt", 0.325, 0.8969, 0.0836]]}, "notes_on_the_results": {"doubts": ["In HSE06 the program warned of a possible lower state, with a gap or unpaired spins, though true metals can get that warning too. None was searched for."]}, "run_times": ["r²SCAN relaxation of the crystal, with a search for lower electronic states, in our DFT code (14 atoms): 1,749 s on 32 vCPUs (Intel Xeon).", "r²SCAN Fermi sheets at 295 K, with their orbits in a magnetic field, in our DFT code, in which at least one calculation stopped for want of memory: 292 s on 16 vCPUs (AMD EPYC).", "r²SCAN Fermi sheets at 295 K, with their orbits in a magnetic field, in our DFT code (14 atoms): 125 s on 16 vCPUs (Intel Xeon).", "r²SCAN Fermi sheets at 0 K, with their orbits in a magnetic field, in our DFT code, 2 runs (14 atoms): 197 to 534 s each on 16 vCPUs (Intel Xeon).", "PBEsol Fermi sheets at 295 K, with their orbits in a magnetic field, in our DFT code, in which at least one calculation stopped for want of memory: 754 s on 16 vCPUs (Intel Xeon).", "PBEsol Fermi sheets at 295 K, with their orbits in a magnetic field, in our DFT code (14 atoms): 92 s on 16 vCPUs (Intel Xeon).", "LAK Fermi sheets at 295 K, with their orbits in a magnetic field, in our DFT code, in which at least one calculation stopped for want of memory: 173 s on 16 vCPUs (AMD EPYC).", "LAK Fermi sheets at 295 K, with their orbits in a magnetic field, in our DFT code (14 atoms): 141 s on 16 vCPUs (AMD EPYC).", "HSE06 Fermi sheets at 295 K, with their orbits in a magnetic field, in our DFT code, in which at least one calculation stopped for want of memory: 808 s on 16 vCPUs (Intel Xeon).", "HSE06 Fermi sheets at 295 K, with their orbits in a magnetic field, in our DFT code (14 atoms): 158 s on 16 vCPUs (AMD EPYC).", "r²SCAN with spin–orbit coupling Fermi sheets at 295 K, with their orbits in a magnetic field, in our DFT code, in which at least one calculation stopped for want of memory: 626 s on 16 vCPUs (AMD EPYC).", "r²SCAN with spin–orbit coupling Fermi sheets at 295 K, with their orbits in a magnetic field, in our DFT code (14 atoms): 531 s on 16 vCPUs (Intel Xeon).", "r²SCAN Fermi sheets at 295 K, for the sum over their triangles, in our DFT code (14 atoms): 778 s on 16 vCPUs (AMD EPYC).", "PBEsol Fermi sheets at 295 K, for the sum over their triangles, in our DFT code (14 atoms): 121 s on 16 vCPUs (Intel Xeon).", "LAK Fermi sheets at 295 K, for the sum over their triangles, in our DFT code (14 atoms): 196 s on 16 vCPUs (Intel Xeon).", "HSE06 Fermi sheets at 295 K, for the sum over their triangles, in our DFT code (14 atoms): 201 s on 16 vCPUs (AMD EPYC).", "r²SCAN with spin–orbit coupling Fermi sheets at 295 K, for the sum over their triangles, in our DFT code (14 atoms): 346 s on 16 vCPUs (AMD EPYC)."]}